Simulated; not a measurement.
{"formula": "Li3Sb", "space_group": "P6_3/mmc", "property": "phonon spectrum", "method": {"name": "harmonic phonons by finite displacements in r²SCAN", "program": "The DFT code for the forces and phonopy 4.13 for the interpolation, with our own scripts for the force constants and sums", "known_error": "In our tests of r²SCAN on insulators without moments, the highest optical frequency at Γ, without any longitudinal shift, was typically 1.3% from the measured one (91 crystals) and the entropy at 298 K 1.2% (62), with nine in ten within about 6 and 4%, but one soft polar mode was 30% too low."}, "notes": ["The force constants are from frozen waves at 8 distinct wavevectors, on a superlattice that is at least 16 Å across.", "The LO–TO splitting is from Born charges and ε∞ found by perturbation theory with r²SCAN.", "The sums over the modes are given whether or not the crystal survives to each temperature, and leave out anharmonicity and thermal expansion.", "An instability between the calculated wavevectors could be missed, as could a weak one to a uniform strain.", "The Debye temperature is that of a Debye spectrum with the same mean frequency, and can lie far from the usual one, which rests on the sound waves.", "The dispersion's lines are in the reciprocal axes of the conventional cell, and run from Γ up to the wave that doubles the primitive cell. A point with * is interpolated, which is least sure for the lowest branches, and can make a real mode imaginary. At ζ = 0 the longitudinal modes have their shift for that direction.", "The values leave out spin–orbit coupling.", "The remaining notes are on the crystal's structure and ground state.", "With spin–orbit coupling a gap in r²SCAN is usually too narrow, so it needn't be nearer the real one than the gap without."], "caution": "The crystal's structure or ground state is in some doubt; see the notes after the results.", "values": {"has_imaginary_modes": false, "highest_frequency_cm-1": 443, "optical_frequencies_at_gamma_cm-1": [58, 58, 106, 142, 162, 194, 194, 216, 216, 260, 260, 262, 262, 278, 303, 394, 396, 396, 397, 397, 427], "frequencies_at_zone_boundary_cm-1": {"A": [42, 42, 42, 42, 85, 85, 157, 157, 204, 204, 204, 204, 262, 262, 262, 262, 304, 304, 397, 397, 397, 397, 418, 418], "M": [67, 77, 82, 83, 97, 117, 119, 121, 182, 188, 231, 246, 252, 260, 267, 279, 299, 306, 358, 390, 395, 397, 423, 443], "L": [80, 80, 86, 86, 106, 106, 120, 120, 185, 185, 225, 225, 261, 261, 264, 264, 316, 316, 373, 373, 396, 396, 437, 437]}, "dispersion_cm-1": {"(ζ, 0, 0)": {"ζ = 0": [0, 0, 0, 58, 58, 106, 142, 162, 194, 194, 216, 260, 260, 262, 262, 265, 278, 303, 394, 396, 397, 397, 410, 427], "ζ = 1/8*": [24, 33, 49, 63, 72, 105, 138, 149, 193, 208, 212, 251, 256, 260, 263, 271, 284, 302, 389, 395, 396, 399, 411, 423], "ζ = 1/4*": [44, 59, 73, 90, 98, 100, 117, 138, 191, 200, 223, 243, 256, 256, 268, 270, 293, 301, 374, 394, 395, 400, 415, 427], "ζ = 3/8*": [60, 74, 79, 92, 98, 112, 116, 125, 188, 189, 229, 243, 253, 262, 264, 276, 299, 302, 362, 391, 395, 398, 420, 437], "ζ = 1/2": [67, 77, 82, 83, 97, 117, 119, 121, 182, 188, 231, 246, 252, 260, 267, 279, 299, 306, 358, 390, 395, 397, 423, 443]}, "(ζ, ζ, 0)": {"ζ = 0": [0, 0, 0, 58, 58, 106, 142, 162, 194, 194, 216, 260, 260, 262, 262, 265, 278, 303, 394, 396, 397, 397, 410, 427], "ζ = 1/6": [50, 69, 82, 97, 99, 101, 112, 126, 198, 204, 218, 237, 246, 258, 265, 285, 293, 300, 374, 378, 397, 407, 419, 425], "ζ = 1/4*": [67, 73, 90, 91, 94, 113, 115, 121, 192, 214, 218, 231, 237, 248, 265, 296, 298, 309, 361, 368, 397, 409, 424, 430], "ζ = 1/3": [50, 79, 79, 100, 100, 112, 119, 122, 195, 218, 218, 230, 233, 233, 268, 297, 297, 317, 361, 361, 402, 402, 428, 428], "ζ = 1/2": [67, 77, 82, 83, 97, 117, 119, 121, 182, 188, 231, 246, 252, 260, 267, 279, 299, 306, 358, 390, 395, 397, 423, 443]}, "(0, 0, ζ)": {"ζ = 0": [0, 0, 0, 58, 58, 106, 150, 162, 194, 194, 216, 216, 260, 260, 262, 262, 303, 331, 394, 396, 396, 397, 397, 427], "ζ = 1/8*": [12, 12, 25, 57, 57, 105, 151, 161, 195, 195, 215, 215, 260, 260, 262, 262, 302, 327, 396, 396, 397, 397, 397, 427], "ζ = 1/4*": [23, 23, 48, 54, 54, 102, 152, 160, 197, 197, 212, 212, 261, 261, 263, 263, 301, 319, 396, 396, 397, 397, 404, 425], "ζ = 3/8*": [33, 33, 49, 49, 69, 96, 154, 159, 200, 200, 208, 208, 262, 262, 262, 262, 301, 310, 397, 397, 397, 397, 412, 423], "ζ = 1/2": [42, 42, 42, 42, 85, 85, 157, 157, 204, 204, 204, 204, 262, 262, 262, 262, 304, 304, 397, 397, 397, 397, 418, 418]}}, "density_of_states": {"bin_width_cm-1": 25, "percent_of_modes": [0, 1, 6, 14, 10, 2, 0, 6, 6, 8, 10, 4, 7, 0, 5, 9, 8, 4]}, "mean_frequency_cm-1": 235, "mean_frequency_by_element_cm-1": {"Li": 282, "Sb": 96}, "debye_temperature_of_the_mean_frequency_K": 452, "widest_gap_cm-1": 27, "branch_groups": [{"branches": 8, "range_cm-1": [0, 162], "kinetic_energy_percent": {"Sb": 72, "Li": 28}}, {"branches": 10, "range_cm-1": [182, 331], "kinetic_energy_percent": {"Li": 98}}, {"branches": 6, "range_cm-1": [358, 443], "kinetic_energy_percent": {"Li": 99}}], "zero_point_energy_meV_per_atom": 43.8, "vibrational_free_energy_meV_per_atom": {"50 K": 43, "100 K": 41, "200 K": 26, "298 K": 2, "600 K": -112, "1000 K": -322}, "vibrational_entropy_J_per_K_mol_atoms": {"50 K": 2.7, "100 K": 8.4, "200 K": 19.3, "298 K": 27.5, "600 K": 43.8, "1000 K": 56.3}, "isochoric_heat_capacity_J_per_K_mol_atoms": {"50 K": 5.3, "100 K": 11.8, "200 K": 19.2, "298 K": 22.0, "600 K": 24.1, "1000 K": 24.6}, "isochoric_specific_heat_at_298_K_J_per_g_K": 0.617, "mean_on_site_force_constant_N_per_m": {"Li": 37, "Sb": 84}, "rms_displacement_along_one_axis_at_298_K_Å": {"Li": 0.166, "Sb": 0.099}, "rms_displacement_along_one_axis_at_0_K_Å": {"Li": 0.102, "Sb": 0.041}, "rms_displacement_by_axis_at_298_K_Å": {"Li": {"c": 0.188, "perpendicular to c": 0.155}, "Sb": {"c": 0.104, "perpendicular to c": 0.096}}}, "structure": {"cell": {"a": 4.679, "c": 8.329}, "sites": [["Li", "2b", 0, 0, 0.25], ["Li", "4f", "1/3", "2/3", 0.5877], ["Sb", "2c", "1/3", "2/3", 0.25]], "relaxed_in": "r²SCAN", "starting_structure": "a measured one from the Crystallography Open Database"}, "ground_state": {"method": "r²SCAN", "program": "dft", "energy_above_hull_meV_per_atom": 0, "magnetic_order": "none"}, "notes_on_the_results": {"notes": ["The optical frequencies at Γ are without the shift of the longitudinal modes, which takes none above the highest.", "The zone's boundary is listed only where a wave doubles the cell. The softest mode there has 89% of its kinetic energy on Sb and 11% on Li, and moves the atoms mostly perpendicular to c.", "The remaining notes are on the crystal's structure and ground state.", "Without spin–orbit coupling, a narrow gap in r²SCAN of a compound of Sb, Te, Hg or Tl can be too wide as well as too narrow."]}, "run_times": {"this_property": ["r²SCAN single point (8 atoms, 648 k-points): 11 s on 4 vCPUs (AMD EPYC).", "r²SCAN single point, 30 runs: from 14 s (8 atoms, 648 k-points) to 98 s (48 atoms, 108 k-points) on 16 vCPUs, summing to 20 min.", "r²SCAN DFPT permittivity and Born charges with their ground state (8 atoms, 144 k-points, further k-points of its own for the field's response): 12 s on 16 vCPUs (AMD EPYC).", "phonopy, phonon spectrum and thermal properties from given force constants (8 atoms): 2 s on 4 vCPUs (AMD EPYC).", "phonopy, phonon density of states from given force constants (8 atoms): 2 s on 4 vCPUs (AMD EPYC).", "phonopy, phonon dispersion from given force constants (8 atoms): 2 s on 4 vCPUs (AMD EPYC).", "Together these used 5.5 vCPU-hours."]}}